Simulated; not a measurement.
{"formula": "MnSnF4", "space_group": "P-1", "property": "surface energy and band edges", "of": {"face": "(1 -1 1)", "termination": "F, with F at 0.12 Å and F at 0.37 Å beneath it as cut"}, "method": {"name": "r²SCAN+U (U = 1.7 eV on Mn) on a slab, with HSE06 for the band edges that are marked so", "program": "dft", "known_error": "Magnets with a gap are untested, and on ten faces of other crystals ionisation energies were on average 0.8 eV too low in r²SCAN and 0.4 eV off in HSE06, and up to 1.7 and 1.1 too low. No slab in those tests had a U."}, "notes": ["The slab was started in the crystal's magnetic order, and no other was tried at the face.", "The band edges are the crystal's own, and leave out the face's states in the gap.", "The moments are sizes, for each element's outermost atoms, however deep those lie. Each is within a sphere whose radius is about 0.4 of its atom's shortest bond, so a change in that bond at the face changes the value by that alone.", "The cut breaks 7.4 Sn–F (2.38 to 2.42 Å) and 3.7 Mn–F (2.07 Å) bonds per nm², for the two new faces together.", "With a U, the d or f electrons at a face may have several states, and no other was sought.", "The slab is bare and stoichiometric. A learned potential (PET-OMat) chose its cut and starting positions, from which r²SCAN+U relaxed it, with its middle held. A reconstruction may have been missed.", "The values leave out spin–orbit coupling.", "The remaining notes are on the crystal's structure and ground state.", "In our tests on five chlorides and bromides, the gap in r²SCAN with a U was up to 1.5 eV too narrow. We have tested no fluoride, whose gap may be several eV too narrow.", "r²SCAN+U can choose the wrong magnetic order, or give one to a crystal that really has none."], "values": {"surface_energy_J_per_m2": 0.31, "ionisation_energy_eV": 6.51, "electron_affinity_eV": 3.1, "ionisation_energy_hse06_eV": 7.09, "electron_affinity_hse06_eV": 2.8, "gap_at_face_eV": 3.24, "filled_surface_states_above_valence_top_eV": 0.17, "tensile_surface_stress_averaged_over_directions_N_per_m": 0.1, "outer_atoms_move_out_from_slab_middle_A": {"F": 0.14}, "moment_within_spheres_of_topmost_atoms_μB": {"Mn": 4.14}, "their_moment_within_spheres_in_the_crystal_μB": {"Mn": 4.23}}, "structure": {"cell": {"a": 5.192, "b": 5.552, "c": 6.847, "alpha": 71.22, "beta": 70.49, "gamma": 89.35}, "sites": [["Mn", "1a", 0, 0, 0], ["Mn", "1e", 0.5, 0.5, 0], ["Sn", "2i", 0.2253, 0.7336, 0.5615], ["F", "2i", 0.0246, 0.9883, 0.3095], ["F", "2i", 0.173, 0.4597, 0.3108], ["F", "2i", 0.2303, 0.3664, 0.8691], ["F", "2i", 0.3569, 0.8411, 0.8656]], "relaxed_in": "r²SCAN+U (U = 1.7 eV on Mn)", "starting_structure": "a calculated one from the Alexandria database", "slab": {"atoms": 144, "thickness_A": 19.5, "surface_cell": {"a": 7.64, "b": 14.16, "gamma": 93.4}}}, "ground_state": {"method": "r²SCAN+U", "program": "dft", "energy_above_hull_meV_per_atom": 18, "magnetic_order": "antiferromagnetic"}, "run_times": {"this_property": ["The learned potential PET-OMat, first guess at the structure, which DFT may not use (24 atoms): 13 s on 4 vCPUs (AMD EPYC).", "The learned potential PET-OMat, screening and relaxations of candidate slabs, 4 runs: from 3.2 min (at most 96 atoms, 1 face) to 8.7 min (at most 96 atoms, 13 faces) on 16 vCPUs (AMD EPYC), summing to 22 min.", "r²SCAN+U relaxation in a fixed cell, 7 runs (spin-polarised, cell with vacuum): from 26 s (24 atoms, 12 k-points, 6 steps) to 3.2 min (144 atoms, 6 k-points, 7 steps) on 16 vCPUs (AMD EPYC), summing to 13 min.", "r²SCAN+U single point, 13 runs (spin-polarised): from 9 s (24 atoms, 42 k-points) to 3.0 min (144 atoms, 6 k-points, cell with vacuum) on 16 vCPUs (AMD EPYC), summing to 10 min.", "r²SCAN+U single point with band energies, 5 runs (spin-polarised): from 7 s (24 atoms, 16 k-points, bands at 1 k-point) to 6.0 min (144 atoms, 6 k-points, bands at 17 k-points, cell with vacuum) on 16 vCPUs (AMD EPYC), summing to 13 min.", "HSE06 single point with band energies (24 atoms, 16 k-points, bands at 3 k-points, spin-polarised): 41 s on 16 vCPUs (AMD EPYC).", "HSE06 single point, 3 runs (spin-polarised, cell with vacuum): from 61 s (24 atoms, 9 k-points) to 3.8 min (96 atoms, 2 k-points) on 16 vCPUs (AMD EPYC), summing to 7.3 min.", "Together these used 17 vCPU-hours.", "These runs were for 4 cuts of its faces together."]}}